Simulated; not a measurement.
{"formula": "Ba3Ga10GeO20", "space_group": "C2/m", "property": "large polarons", "method": {"name": "r²SCAN, by Fröhlich's model and Feynman's solution of it, from the band masses, the Born charges and the vibrations at Γ", "program": "dft", "known_error": "In our tests on six simple semiconductors and halides, the electrons' coupling lay within 20% of the value that follows from measurements in five (listed by Devreese, arXiv:cond-mat/0004497) and was half of it in CuCl (whose measured phonon we took from memory), and holes, edges of d or f bands and compounds of Pb, Bi or Po weren't tested."}, "notes": ["Masses are in electron masses, at the polar phonons' energy from each band edge, and α is the Fröhlich coupling. The model leaves out short-range forces, which can trap a carrier whatever its α.", "Here k is in the reciprocal vectors of the cell that is given.", "The remaining notes are on the crystal's structure and ground state.", "The gap in r²SCAN is typically 20 to 30% too narrow, by our tests."], "structure": {"cell": {"a": 15.949, "b": 11.693, "c": 5.088, "beta": 107.54}, "sites": [["Ba", "2a", 0, 0, 0], ["Ba", "4i", 0.281, 0, 0.2581], ["Ga", "4h", 0, 0.367, 0.5], ["Ga", "8j", 0.1371, 0.289, 0.1662], ["Ga", "8j", 0.1458, 0.1382, 0.6607], ["Ge", "2b", 0, 0.5, 0], ["O", "4i", 0.098, 0, 0.5259], ["O", "4i", 0.4375, 0, 0.625], ["O", "8j", 0.0696, 0.3851, 0.8954], ["O", "8j", 0.0843, 0.2567, 0.4394], ["O", "8j", 0.1408, 0.1473, 0.0165], ["O", "8j", 0.2388, 0.3653, 0.3264]], "relaxed_in": "r²SCAN", "starting_structure": "a guess, made by putting other elements into another crystal's structure, and relaxing or resizing it with learned potentials"}, "values": {"electron_frohlich_coupling": 2.16, "electron_polaron_binding_meV": 109, "electron_polaron_mass_m_e": 0.51, "hole_frohlich_coupling": 8.86, "hole_polaron_binding_meV": null, "hole_polaron_mass_m_e": null, "mean_longitudinal_polar_phonon_meV": 49}, "ground_state": {"method": "r²SCAN", "program": "dft", "energy_above_hull_meV_per_atom": 0, "magnetic_order": "none"}, "notes_on_the_results": {"notes": ["ε∞ is 3.44 and ε₀ is 12.7, and 1/ε∞ − 1/ε₀, as a mean over directions, is 0.211. The longitudinal polar modes that screen most lie between 13 and 95 meV. One mean stands for them only roughly.", "Electrons, at Γ: the conductivity mass is 0.33, and α uses ⟨√m⟩² = 0.33. Summed over the polar modes, α is 2.16, and with a mean phonon of 49 meV the length √(ħ/2mω) is 15.3 Å. The polaron is bound by 109 meV, and its mass is 0.51.", "Holes, at the zone-boundary point k = (1, 0, −0.5): the conductivity mass is 4.1, and α uses ⟨√m⟩² = 5.8. Summed over the polar modes, α is 8.86, and with a mean phonon of 50 meV the length √(ħ/2mω) is 3.6 Å. The polaron is bound by 560 meV, and its mass is 530. With the band's anisotropy, the coupling adds to the polaron's mass, to first order, as α = 13.75 would in a round band. By direction and band, the masses run from about 1.4 to 26 or more, so one mass stands for them only roughly. The polaron's binding and mass count as no value, since so strongly coupled a carrier may well trap itself and hop, which a large polaron's model doesn't describe. Many carriers would lie further from the edge than the band was followed, so the conductivity mass and the polaron's mass are rough.", "Each band within 0.12 eV of an edge is calculated out to 0.4 Å⁻¹ from it, and interpolated smoothly between the calculated directions. The conductivity mass is from the carriers' mean squared speed in those bands, by Boltzmann's weights. Their kT is set to two fifths of the phonons' energy, so that a parabolic band's current would be carried at that energy.", "For the coupling and the range of masses, a band is taken as a parabola in each direction, which understates α and the polaron's mass where it flattens further out. Where it doesn't reach the phonons' energy, the parabola is fitted where it comes nearest to that, and is rough. In the coupling, a split-off band counts by its Boltzmann factor at 300 K, or is left out if it's over 0.04 eV away and flat in some direction. A polaron's mass is the conductivity mass times the factor that Feynman's whole solution gives for the ellipsoid that best fits its band."]}, "run_times": {"this_property": ["r²SCAN DFPT Γ-point phonons, permittivity and Born charges with their ground state (34 atoms, 24 k-points, further k-points of its own for the field's response): 2.8 min on 16 vCPUs (Intel Xeon).", "r²SCAN single point with band energies, 2 runs (34 atoms, 24 k-points, bands at 105 k-points): 54 to 57 s each on 16 vCPUs (Intel Xeon).", "Together these used 74 vCPU-minutes."]}}